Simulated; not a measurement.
{"step": "MoH2* + H* → MoH* + H2*", "face": "Mo(111)", "about": "Part of a network of reactions for the thermal atomic layer deposition of Mo on itself. The slab was cut from the crystal at rev-vdW-DF2's lattice (a = 3.149 Å), and is 9.7 Å thick, with its lowest 50% of atoms held. In rev-vdW-DF2 its surface energy is 8% above that of the lowest face that was tried, (110). In rev-vdW-DF2's tests of this slab with Cl, CO and an adatom, a finer k-mesh than the energies' moved an energy of adsorption by up to 0.03 eV (1.5%), a wider cell (where the site was the same) by 0.010 eV (0.6%), and more held layers by 0.06 eV (3.7%), where the percentages are of those energies' mean size.", "method": "Plane-wave PAW DFT in our DFT code. rev-vdW-DF2 made the structures and vibrations, from starts that learned potentials proposed, and r²SCAN+rVV10, optB88-vdW and RPBE are single points on those structures. optB88-vdW is close kin to rev-vdW-DF2, so their agreement shows little, and RPBE has no dispersion, so it binds large fragments too weakly. A star marks what is adsorbed. Each fragment is alone in its cell on a clean face, where a film that grows is crowded and rough. Energies are electronic, with no zero-point energy unless they say so. The slab is Mo84, with its lowest 42 atoms held, in a cell of 1.20 nm² by 27.5 Å, with a dipole correction. Its k-mesh is 2×2 shifted for structures and 3×3 shifted for energies, which are extrapolated from a Gaussian smearing of 0.2 eV. Each energy had a search for lower electronic states. rev-vdW-DF2's also tested for a magnet, and the other methods have spin only where it found one. Wavenumbers are with the slab held still, so by the reduced mass the stretch of a bond to one of its atoms is too low, by up to about half where that atom is much the lighter. Reactants and products are each at their lowest found, and apart, from runs that aren't among those timed here. For a metal complex that any cycle doses, a whole silane, H2, O2, O3 and N2O, that is only among the forms in which it lands from the gas. Atoms count as bonded within 1.22 times the sum of their covalent radii plus 0.1 Å, and hollows of different stacking aren't told apart.", "search": "The learned potential PET-MAD began 18 scans and 40 guesses with the bonds half made, and refined the lowest, which it also tried at 24 other places. Another learned potential climbed from 32 copies of the lowest tops. DFT tried 3 of the lowest paths, and a lower one may exist. Moves between sites and conformers are taken to be faster than the step. One calculator jumped between all these structures, which is the likely cause of any warning on its trajectory's energy.", "known_errors": ["Against 15 barriers of small molecules on Ru, Rh, Ir and NiAl, derived from measurements (three are those of functionals that match molecular beams, one of them RPBE), the mean absolute error was 0.41 eV (46% of the mean size) in rev-vdW-DF2, 0.50 (55%) in r²SCAN+rVV10, 0.35 (39%) in optB88-vdW and 0.16 (18%) in RPBE. On average rev-vdW-DF2 put the 7 from the gas 0.56 eV (77%) too low, the 5 splittings on the surface 0.29 eV (31%) too low and the 3 recombinations 0.28 eV (22%) too high. In rev-vdW-DF2, 29 differences between them of over 0.2 eV (0.87 on average) were 58% off, and 86% had the right sign. So rev-vdW-DF2 missed our pass mark (0.2 eV and 25%, with differences under 50% off and 85% right in sign). RPBE met it. Trends between faces are barely tested. No measured case had a halogen, a precursor or a large ligand, or was on Mo or a silicide.", "In all 26 whole reactions that were checked against tabulated enthalpies (of metal halides, carbonyls and RuO₄), all four methods put the way from the gaseous precursor to the film too far uphill, by a mean 1.6 to 1.9 eV a molecule (47% to 57% of the mean size). Their spread doesn't show this error, and how it's shared among the steps is unknown.", "A random 162 steps were searched again on PET-MAD alone, about three times as hard and from another seed. In rev-vdW-DF2 its top was over 0.1 eV lower (about 14% of a typical barrier) in 24, and that much higher in 11. Only 10 of the lower ones were converged saddles that lead to the products, and those were at most 0.5 eV lower.", "As a test of the program alone, VASP made r²SCAN+rVV10 single points on the same structures for 1099 steps of smaller fragments without spin. Its barriers differed from our DFT code's by a mean 0.004 eV (0.6% of their mean size), and by at most 0.03."], "outcome": "The top is a saddle that was converged on DFT's forces, with a negative curvature along its mode. DFT relaxations from its two sides gave the structures before and after it. Those could stop at 0.05 eV/Å, so either may be a shelf and no true minimum.", "top_above_the_reactants_eV": {"rev-vdW-DF2": 1.03, "r²SCAN+rVV10": 1.13, "optB88-vdW": 1.03, "RPBE": 0.99, "range": "0.14 eV, 13% of their mean size (0.10 eV without RPBE)"}, "reaction_energy_eV": {"rev-vdW-DF2": 1.05, "r²SCAN+rVV10": 1.19, "optB88-vdW": 1.03, "RPBE": 1.02, "range": "0.17 eV, 16% of their mean size (0.16 eV without RPBE)", "signs": "agree"}, "rates": {"about": "By transition-state theory, at kT/h over the highest in free energy of the top and the two sides, with no tunnelling, diffusion or count of equivalent paths. Where two fragments meet, a constant is per site, and is to be multiplied by both coverages. The adsorbate's atoms vibrate harmonically on a rigid slab, with imaginary modes and those under 50 cm⁻¹ raised to that, which understates the entropy of what is loosely bound.", "°C": [200, 300, 400], "forward": {"rev-vdW-DF2_zero_point_change_to_the_top_eV": -0.07, "rev-vdW-DF2_prefactor_over_the_top_at_300_°C_per_s": "2.3e+13", "log10_rate_constant_per_s": {"rev-vdW-DF2": [2.2, 4.3, 5.8], "r²SCAN+rVV10": [0.6, 3.0, 4.7], "optB88-vdW": [2.3, 4.4, 5.9], "RPBE": [2.5, 4.5, 6.0], "range": [1.9, 1.5, 1.3], "range_without_RPBE": [1.7, 1.4, 1.2]}}, "backward": "In every method its free energy only falls, so it's at the theory's ceiling of kT/h, about 1e13 per s."}, "in_rev-vdW-DF2": {"apart": {"MoH2*": "Mo to 7 Mo; H to 2 Mo; H to 1 Mo", "H*": "H to 2 Mo", "MoH*": "Mo to 7 Mo; H to 1 Mo", "H2*": "H to 1 Mo (×2)"}, "along_the_path": {"before": {"eV_against_the_top_on_the_structures_mesh": -1.04, "parting_Mo1–H3_Å": 1.89, "forming_H3–H4_Å": 2.75, "bonded": "Mo to 7 Mo; H to 1 Mo (×2); H to 2 Mo"}, "top": {"eV_against_the_top_on_the_structures_mesh": 0.0, "parting_Mo1–H3_Å": 3.29, "forming_H3–H4_Å": 1.16, "bonded": "Mo to 7 Mo; H to 1 Mo (×2); H to 2 Mo"}, "after": {"eV_against_the_top_on_the_structures_mesh": -0.07, "parting_Mo1–H3_Å": 3.38, "forming_H3–H4_Å": 0.87, "bonded": "Mo to 7 Mo; H to 1 Mo (×3)"}}, "at_the_top": {"bonds_to_the_slab_Å": {"Mo1–Mo(s)": [2.44, 2.65, 2.67, 2.68, 2.99, 3.03, 3.1], "H2–Mo(s)": [1.91], "H3–Mo(s)": [1.8], "H4–Mo(s)": [1.86, 2.16]}, "own_bonds_Å": {"Mo1–H2": 1.89}, "bader_charge_e": -0.74, "bader_charges_e": {"Mo1": 0.14, "H2": -0.46, "H3": -0.21, "H4": -0.21}, "work_function_eV": {"clean": 4.27, "with_it": 4.44}, "d_band_centre_of_the_bonded_atoms_when_clean_eV": -0.18, "largest_move_of_a_slab_atom_Å": 0.15, "wavenumbers_cm-1": "905i 119 138 143 205 348 517 540 1141 1278 1416 1631", "structure_Å": "Mo1 0.00 0.00 0.89; H2 -1.12 -1.21 1.81; H3 -0.65 3.10 1.81; H4 -1.05 3.98 1.16; Mo(s) 0.00 0.06 -1.54; Mo(s) 1.71 2.05 -0.68; Mo(s) -2.52 0.57 -0.68; Mo(s) 0.86 -2.39 -0.69; Mo(s) -1.69 -1.89 0.12; Mo(s) -0.80 2.45 0.14; Mo(s) 2.51 -0.39 0.07; Mo(s) -1.67 4.92 -0.68"}}, "notes": ["In r²SCAN+rVV10 the top lies below the reactants or the products, so the barrier is only the rise to the higher of those."], "run_times": ["a search for a fragment's poses with the learned potential PET-MAD (87 atoms): 178 s on 16 vCPUs (Intel Xeon).", "a search for a step's saddles with the learned potential PET-MAD (88 atoms): 2,271 s on 16 vCPUs (Intel Xeon).", "rev-vdW-DF2 search for a saddle and its ends in our DFT code, with the learned potential PET-MAD choosing the steps (88 atoms): 1,074 s on 16 vCPUs (AMD EPYC).", "rev-vdW-DF2 relaxation of a slab in our DFT code (84 atoms): 71 s on 16 vCPUs (Intel Xeon).", "rev-vdW-DF2 single point on a slab in our DFT code, with a search for lower electronic states, 3 runs (84 to 88 atoms): 73 to 681 s each on 16 vCPUs (AMD EPYC, Intel Xeon).", "r²SCAN+rVV10 single point on a slab in our DFT code, with a search for lower electronic states, 2 runs (84 to 88 atoms): 220 to 572 s each on 16 vCPUs (AMD EPYC, Intel Xeon).", "optB88-vdW single point on a slab in our DFT code, with a search for lower electronic states, 2 runs (84 to 88 atoms): 70 s each on 16 vCPUs (AMD EPYC).", "RPBE single point on a slab in our DFT code, with a search for lower electronic states, 2 runs (84 to 88 atoms): 80 to 96 s each on 16 vCPUs (AMD EPYC, Intel Xeon).", "searches for saddles and their ends with a learned potential, and not DFT (88 atoms): 28 s on one shared H100.", "rev-vdW-DF2 force constants of an adsorbate by finite differences in our DFT code (88 atoms): 415 s on 16 vCPUs (AMD EPYC)."]}